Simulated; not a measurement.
{"formula": "LiAgIn2S4", "space_group": "I-4", "property": "refractive index and optical absorption", "method": {"name": "r²SCAN by independent particles, moved to HSE06's gap, without excitons, local fields, phonons or spin–orbit coupling", "program": "dft", "known_error": "In our tests on 54 crystals with direct gaps over 1.2 eV, it missed the refractive index measured below the gap by 3% on average, while Abbe numbers were about a quarter too high, and absorption near the edge was often only half the measured."}, "notes": ["The onsets share the error of HSE06's gap. In our tests on 80 compounds of Cu or Ag, HSE06 missed the measured gap by 0.35 eV on average, and was usually too narrow.", "The remaining notes are on the crystal's structure and ground state.", "r²SCAN puts Cu's and Ag's filled d levels too high, so such a compound's gap is typically 0.6 to 1.1 eV too narrow, and can close."], "values": {"refractive_index_at_long_wavelengths": 2.29, "electronic_permittivity": 5.27, "refractive_index_at_589_nm": 2.47, "refractive_index_at_589_nm_by_polarisation": {"across c": 2.47, "along c": 2.46}, "birefringence_at_long_wavelengths": 0.01, "birefringence_at_589_nm": 0.011, "abbe_number": null, "onset_of_direct_absorption_at_1_per_μm_eV": 2.39, "onset_above_band_gap_eV": 0.02, "onset_of_direct_absorption_at_10_per_μm_eV": 3.4, "direct_absorption_at_589_nm_per_μm": 0, "efficiency_of_an_ideal_solar_cell_0.5_μm_thick_by_direct_absorption_percent": 14.3}, "structure": {"cell": {"a": 5.807, "c": 11.26}, "sites": [["Li", "2a", 0, 0, 0], ["Ag", "2c", 0, 0.5, 0.25], ["In", "2b", 0, 0, 0.5], ["In", "2d", 0, 0.5, 0.75], ["S", "8g", 0.2416, 0.254, 0.8791]], "relaxed_in": "r²SCAN", "starting_structure": "a calculated one, made by putting other elements into a structure from the Materials Project or the Crystallography Open Database and relaxing it with the learned potential PET-OMat"}, "ground_state": {"method": "r²SCAN", "program": "dft", "energy_above_hull_meV_per_atom": 0, "magnetic_order": "none"}, "notes_on_the_results": {"notes": ["Every transition is moved up by 0.63 eV, which makes the least direct gap 2.37 eV, as in HSE06. That is also its band gap.", "The transition across r²SCAN's least direct gap, at Γ, is allowed: its Kane energy 2|p|²/m is 5.62 eV, as a mean over polarisations (5.7 across c and 5.4 along c). That is summed over the 3 transitions within about 0.03 eV of the lowest.", "Up to 9 eV, the mean ε₂, smoothed by 0.1 eV, has peaks of 3.6 at 4.0 eV, 7.7 at 7.8 eV and 6.6 at 8.5 eV.", "The mean index rises by 0.1905 from 656 to 486 nm, for an Abbe number of 7.7, which doesn't count, since the crystal absorbs at or near those wavelengths.", "Sunlight (AM1.5G) offers 7.9 mA/cm² above the band gap of 2.37 eV, of which a film 500 nm thick on a mirror, with no reflection at its front, absorbs 7.5. With only the radiative loss of a perfect absorber with that gap, a film's efficiency would be 14.3%."]}, "run_times": {"this_property": ["HSE06 single point (8 atoms, 4×4×4 k-mesh): 23 s on 16 vCPUs (Intel Xeon).", "r²SCAN single point with independent-particle optics (8 atoms, 5×5×5 k-mesh, 72 bands, k·p interpolation between the k-points): 53 s on 4 vCPUs (Intel Xeon).", "r²SCAN single point with independent-particle optics (8 atoms, 5×5×5 k-mesh, 1 k-point for the optics, 15 empty bands): 23 s on 4 vCPUs (Intel Xeon).", "Together these used 11 vCPU-minutes."]}}